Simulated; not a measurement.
{"formula": "Pr3WO6Cl3", "space_group": "P6_3/m", "property": "band gap under pressure", "method": {"name": "r²SCAN, from cells of slightly less and more volume with the shape and atoms relaxed, at 0 K", "program": "our DFT code", "known_error": "In our tests of r²SCAN on nine mostly stiff crystals without moments, the gap's dE/d ln V was on average 1.0 eV from the measured one and its dE/dP 7 meV per GPa, though a soft crystal's error per GPa can be many times that; none of those tests used our PAW files with 4f in the core."}, "notes": ["With 4f held in the core, the band edges are those of the other electrons, and the real crystal may have a 4f level between them.", "The slopes leave out spin–orbit coupling, which can change them.", "The remaining notes are on the crystal's structure and ground state.", "Pr is calculated as trivalent, with its 4f electrons held in the core, so their moment and levels are left out. Its PAW file is pslibrary's, regenerated with an added f projector that was set by agreement with VASP.", "Pr's filled 4f level can really lie above the anions' bands, and narrow the gap greatly.", "The gap in r²SCAN is usually too narrow, unless a real 4f level lies inside it.", "The ground state's values with spin–orbit coupling are our DFT code's without it, plus the changes that VASP finds in r²SCAN, since our DFT code can't add it with our PAW files that hold 4f electrons in the core."], "structure": {"cell": {"a": 9.366, "c": 5.401}, "sites": [["Pr", "6h", 0.4045, 0.0905, 0.25], ["W", "2c", "1/3", "2/3", 0.25], ["O", "12i", 0.1624, 0.5255, 0.0211], ["Cl", "6h", 0.0478, 0.8073, 0.25]], "relaxed_in": "r²SCAN", "starting_structure": "a calculated one from the Materials Project"}, "values": {"gap_slope_with_pressure_meV_per_GPa": 12.9, "gap_slope_with_log_volume_eV": -1.36, "least_direct_gap_slope_with_log_volume_eV": -1.44, "hydrostatic_bulk_modulus_GPa": 105}, "ground_state": {"method": "r²SCAN", "program": "our DFT code", "energy_above_hull_meV_per_atom": 0, "band_gap_eV": 3.47, "band_gap_with_spin_orbit_eV": 3.45, "magnetic_order_without_4f_moments": "none"}, "notes_on_the_results": {"notes": ["With 2% less and more volume (steps of 0.02 in ln V), and the shape and atoms relaxed, the pressure changes by +2.24 and −1.98 GPa, which is a bulk modulus of 105 GPa. Each 1% of volume changes a by 0.36% and c by 0.29%.", "The r²SCAN gap changes by +28 meV when squeezed and by −27 meV when stretched, so dE/d ln V is −1.36 eV and dE/dP is 12.9 meV per GPa.", "The least direct gap changes by +29 meV when squeezed and by −28 meV when stretched, so its dE/d ln V is −1.44 eV and its dE/dP is 13.6 meV per GPa."]}, "run_times": {"this_property": ["Our DFT code, r²SCAN relaxation in a fixed cell, 5 runs (26 atoms, 112 k-points): from 13 s (2 steps) to 28 s (5 steps) on 16 vCPUs (AMD EPYC), summing to 1.7 min.", "Our DFT code, r²SCAN single point with band energies, 3 runs (26 atoms, 45 k-points, bands at 28 k-points): 10 to 12 s each on 16 vCPUs (AMD EPYC), summing to 34 s.", "Together these used 36 vCPU-minutes."]}}